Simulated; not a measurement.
{"formula": "La12Co5Ga", "space_group": "C2/m", "property": "relaxed structure and formation energy", "method": {"name": "r²SCAN", "program": "dft", "known_error": "On magnetic metals in our tests, it missed measured formation enthalpies by 0.08 eV per atom and volumes by 2% on average. Its competing phases and elements may have used any of our builds. Put on one zero, their energies agreed within 0.13 meV per atom in nine of ten, but about one magnetic run in fifty ended in another state."}, "notes": ["A learned potential took the relaxation's first steps, and DFT finished it. No distortion of lower symmetry was looked for, except any that an order of spins or orbitals brings, so the crystal may be unstable against one.", "The hull is built from a list of measured and predicted phases of these elements, in the same method. Most of those were relaxed by a learned potential and then loosely by DFT, which in a few left the potential's cell as it was.", "In our tests the cohesive energies of 22 transition metals missed by 0.4 eV per atom on average, and a compound carries its elements' errors in proportion.", "The states at the Fermi level are averaged over about 0.1 eV.", "A label such as La1 counts that element's sites, in the structure's order.", "The formation energy is relative to double hcp La, ferromagnetic fcc Co (lower in r²SCAN than its usual form) and α-Ga.", "r²SCAN puts the magnetic metals Cr, Fe and Co too low in energy beside many of their compounds, so one that has been made can seem unstable, most of all where that element is among its competing phases. In our tests, the formation energies of CoSb, Co₂P, Zr₂Co, HfCo₂, FeGe, FeSi and Cr₃Si lay about 0.1 to 0.2 eV per atom above measured ones, but those of Pt's alloys with Cr or Fe (CrPt₃, FePt, FePt₃ and Fe₃Pt) lay about as far below.", "r²SCAN can give a metal moments that are too large, or that the real one lacks, and can choose the wrong order."], "caution": "Some of these results are doubtful; see the notes after them.", "structure": {"cell": {"a": 13.896, "b": 9.994, "c": 9.557, "beta": 131.55}, "sites": [["La", "4i", 0.3134, 0, 0.6253], ["La", "4i", 0.3528, 0, 0.0315], ["La", "8j", 0.003, 0.1732, 0.6993], ["La", "8j", 0.2146, 0.1888, 0.2092], ["Co", "2a", 0, 0, 0], ["Co", "4g", 0, 0.3075, 0], ["Co", "4i", 0.1419, 0, 0.634], ["Ga", "2d", 0, 0.5, 0.5]], "relaxed_in": "r²SCAN", "before_relaxation": {"source": "a calculated one from the Alexandria database", "space_group": "Immm", "cell": {"a": 9.675, "b": 10.012, "c": 10.29}, "sites": [["La", "8l", 0, 0.1848, 0.1987], ["La", "8m", 0.3112, 0, 0.3311], ["La", "8n", 0.31, 0.1768, 0], ["Co", "2a", 0, 0, 0], ["Co", "4g", 0, 0.3524, 0], ["Co", "4j", 0.5, 0, 0.1335], ["Ga", "2c", 0.5, 0.5, 0]]}}, "values": {"formation_energy_eV_per_atom": -0.087, "energy_above_hull_meV_per_atom": 46, "cohesive_energy_eV_per_atom": 4.18, "band_gap_eV": 0.0, "states_at_fermi_level_per_eV_per_atom": 0.72, "unenhanced_sommerfeld_coefficient_mJ_per_K2_per_mol_of_atoms": 1.7, "density_g_per_cm3": 6.79, "volume_Å3_per_atom": 27.59, "magnetic_order": "antiferromagnetic", "kind_of_order_is_decided_in_this_method": false, "net_moment_μB_per_formula_unit": 0.0, "dimensions_of_bonding": 3, "is_polar": false, "nearest_neighbours_Å": {"La–Co": 2.44, "La–Ga": 3.48}, "neighbours": {"La1": "3 Co (1 at 2.44 and 2 at 3.31 Å), 10 La at 3.48 to 3.96 Å and 1 Ga at 3.50 Å", "La2": "3 Co (1 at 2.87 and 2 at 2.97 Å), 1 Ga at 3.48 Å and 10 La at 3.48 to 4.03 Å", "La3": "4 Co (2 at 2.95, 1 at 3.20 and 1 at 3.38 Å), 10 La at 3.46 to 4.03 Å and 1 Ga at 3.77 Å", "La4": "2 Co at 2.53 and 2.92 Å (68° apart), 1 Ga at 3.52 Å and 9 La at 3.60 to 3.87 Å [1 more Co at 3.45 Å]", "Co1": "8 La (4 at 2.92 and 4 at 3.38 Å) and 2 Co at 3.07 Å", "Co2": "8 La (2 at 2.53 and 6 at 2.97 to 3.31 Å, the nearest two 124° apart) and 1 Co at 3.07 Å", "Co3": "6 La (1 at 2.44, 1 at 2.87 and 4 at 2.95 Å) and 1 Co at 2.95 Å", "Ga": "12 La at 3.48 to 3.77 Å [icosahedron]"}, "lowest_mixture_of_other_formulas": [{"formula": "La4Co", "space_group": "I4_1/amd", "share_of_atoms": 0.432, "formation_energy_eV_per_atom": -0.05, "structure_is_from": "Alexandria"}, {"formula": "LaCo", "space_group": "P6_3/mmc", "share_of_atoms": 0.346, "formation_energy_eV_per_atom": -0.07, "structure_is_from": "our own calculations"}, {"formula": "La8CoGa3", "space_group": "P6_3mc", "share_of_atoms": 0.222, "formation_energy_eV_per_atom": -0.391, "structure_is_by_analogy": true}], "energy_above_that_mixture_meV_per_atom": 46}, "notes_on_the_results": {"notes": ["The crystal's relaxation began in space group Immm with 18 atoms in the primitive cell, and didn't keep that symmetry.", "Another structure of this formula, one from Alexandria in space group Immm, lies 1 meV per atom above the crystal, which counts as a tie, and has nearly the same volume.", "The magnetic order is undecided, since the lowest states are too close to rank with confidence."]}, "run_times": {"relaxation_and_ground_state": ["The learned potential PET-OMat, first guess at the structure, which DFT may not use (18 atoms): 9 s on 4 vCPUs (AMD EPYC).", "r²SCAN single point (18 atoms, 3×3×3 k-mesh, spin-polarised): 17 min on 4 vCPUs (Intel Xeon Platinum 8488C).", "r²SCAN relaxation (18 atoms, 96 k-points, spin-polarised, 10 steps): 6.2 min on 4 vCPUs (AMD EPYC 9R45).", "r²SCAN relaxation, 2 runs (36 atoms, spin-polarised): 7 s (54 k-points, 5 steps) and 10 s (48 k-points, 9 steps) on one H100 GPU.", "r²SCAN single point, 24 runs: from 46 s (18 atoms, 4×4×4 k-mesh, spin-polarised, light settings) to 4.7 min (18 atoms, 192 k-points, spin-polarised) on 4 vCPUs, summing to 55 min.", "r²SCAN single point, 4 runs (spin-polarised): from 4 s (36 atoms, 32 k-points, light settings) to 6 s (36 atoms, 96 k-points) on one H100 GPU, summing to 19 s.", "r²SCAN single point with band energies (36 atoms, 96 k-points, bands at 73 k-points, spin-polarised): 3.9 min on 16 vCPUs (AMD EPYC).", "Together these used 6.3 vCPU-hours and 36 s of an H100."]}}